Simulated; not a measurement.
{"formula": "Tl2CdSnO6", "space_group": "R3", "property": "refractive index and optical absorption", "method": {"name": "r²SCAN by independent particles, moved to HSE06's gap, without excitons, local fields, phonons or spin–orbit coupling", "program": "dft", "known_error": "In our tests on 54 crystals with direct gaps over 1.2 eV, it missed the refractive index measured below the gap by 3% on average, while Abbe numbers were about a quarter too high, and absorption near the edge was often only half the measured."}, "notes": ["The onsets share the error of HSE06's gap. In our tests on 31 oxides and halides of Zn, Cd, Ga, In, Ge, Sn or Sb, HSE06's gap was nearly always narrower than the measured one, by 0.55 eV on average.", "The remaining notes are on the crystal's structure and ground state.", "The gap of an oxide of Zn, Cd, In or tetravalent Sn in r²SCAN is often half the real one."], "caution": "Some of these results are doubtful; see the notes after them.", "structure": {"cell": {"a": 5.654, "c": 14.724}, "sites": [["Tl", "3a", 0, 0, 0], ["Tl", "3a", 0, 0, 0.4949], ["Cd", "3a", 0, 0, 0.2231], ["Sn", "3a", 0, 0, 0.7122], ["O", "9b", 0.0382, 0.3382, 0.7789], ["O", "9b", 0.0546, 0.6709, 0.2851]], "relaxed_in": "r²SCAN", "starting_structure": "a calculated one from the Alexandria database"}, "values": {"refractive_index_at_long_wavelengths": 2.32, "electronic_permittivity": 5.38, "refractive_index_at_589_nm": 2.57, "refractive_index_at_589_nm_by_polarisation": {"across c": 2.59, "along c": 2.52}, "birefringence_at_long_wavelengths": 0.091, "birefringence_at_589_nm": 0.069, "abbe_number": null, "onset_of_direct_absorption_at_1_per_μm_eV": 1.6, "onset_above_band_gap_eV": 0.48, "onset_of_direct_absorption_at_10_per_μm_eV": 2.54, "direct_absorption_at_589_nm_per_μm": 4.5, "efficiency_of_an_ideal_solar_cell_0.5_μm_thick_by_direct_absorption_percent": 22.1}, "ground_state": {"method": "r²SCAN", "program": "dft", "energy_above_hull_meV_per_atom": 22, "magnetic_order": "none"}, "notes_on_the_results": {"notes": ["Every transition is moved up by 0.82 eV, which makes the least direct gap 1.16 eV, as in HSE06. The band gap in HSE06 is 1.12 eV, and without phonons nothing is absorbed between the two.", "The transition across r²SCAN's least direct gap, at Γ, is weak: its Kane energy 2|p|²/m is 0.10 eV, as a mean over polarisations (0.15 across c and 0.00 along c). That is summed over the 2 transitions within about 0.03 eV of the lowest. The first transition at that point whose mean Kane energy is 1 eV or more lies 0.70 eV higher.", "Direct absorption that is under 1 per μm, but can still matter in a thick piece, begins at the least direct gap of 1.16 eV.", "Some polarisation reaches 1 per μm at 1.52 eV, and at 1.77 eV all of them do, a spread of 0.26 eV. By axis, it is first reached at 1.52 eV across c and 1.77 eV along c.", "Up to 8 eV, the mean ε₂, smoothed by 0.1 eV, has peaks of 4.3 at 5.0 eV and 3.4 at 7.2 eV.", "Light of 589 nm lies above the direct gap, so the index there is the real part of a complex one, which we haven't tested and which can change fast with the wavelength. The mean index doesn't rise from 656 nm to 486, where it is 2.57 and 2.51, so it has no Abbe number.", "Sunlight (AM1.5G) offers 43.8 mA/cm² above the band gap of 1.12 eV, of which a film 500 nm thick on a mirror, with no reflection at its front, absorbs 29.4. With only the radiative loss of a perfect absorber with that gap, a film's efficiency would be 22.1%. That is as uncertain as the absorption near the edge.", "The shift exceeds the gap that it corrects, so the strength of the absorption near the edge is uncertain. If p, d or f levels of Tl form a band edge, spin–orbit coupling mixes them, which can brighten a weak or forbidden transition, though not one that parity forbids, and can shrink the spread between polarisations."]}, "run_times": {"this_property": ["HSE06 single point with band energies (10 atoms, 5×5×5 k-mesh, bands at 5 k-points): 35 s on 16 vCPUs (AMD EPYC).", "r²SCAN single point with independent-particle optics (10 atoms, 320 k-points, 78 bands, k·p interpolation between the k-points): 92 s on 4 vCPUs (Intel Xeon).", "r²SCAN single point with independent-particle optics (10 atoms, 320 k-points, 1 k-point for the optics, 13 empty bands): 39 s on 4 vCPUs (Intel Xeon).", "Together these used 18 vCPU-minutes."]}}